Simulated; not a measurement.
{"formula": "MnAlSiO5", "space_group": "Pnnm", "property": "Bader charges", "method": {"name": "r²SCAN+U (U = 1.7 eV on Mn), with Bader's analysis of the density", "program": "our DFT code", "known_error": "In our tests on over 100 crystals, our DFT code's and VASP's mean charges of an element differed by 0.01 e in the median, and by about 0.3 e at most, in perchlorates, where our DFT code's match a calculation with all the electrons."}, "notes": ["Sites are numbered by element in the order of the structure's list, and are given only where an element's atoms differ by 0.05 e or more.", "A Bader charge is not an oxidation state: in a salt it's usually smaller, and in an alloy it also counts how the atoms share the space.", "Our own script averages the atoms' charges, and gives any maximum of the density on a bond between two like atoms of a non-metal or metalloid to those atoms.", "The remaining notes are on the crystal's structure and ground state.", "In our tests on oxides, the gap in r²SCAN with a U missed measured ones by 0.5 eV on average, and was about as often too wide as too narrow.", "r²SCAN+U can choose the wrong magnetic order, or give one to a crystal that really has none."], "structure": {"cell": {"a": 8.027, "b": 8.114, "c": 5.65}, "sites": [["Mn", "4e", 0, 0, 0.2434], ["Al", "4g", 0.1233, 0.3637, 0], ["Si", "4g", 0.2511, 0.7444, 0], ["O", "4g", 0.0736, 0.1388, 0], ["O", "4g", 0.1052, 0.6012, 0], ["O", "4g", 0.4257, 0.6386, 0], ["O", "8h", 0.2489, 0.8557, 0.2382]], "relaxed_in": "r²SCAN+U (U = 1.7 eV on Mn)", "starting_structure": "a calculated one from the Materials Project"}, "values": {"mean_charges_e": {"Mn": 1.86, "Al": 2.6, "Si": 3.33, "O": -1.56}, "charges_of_unlike_sites_e": {"O1": -1.31, "O2": -1.7, "O3": -1.45, "O4": -1.66}, "mean_basin_volumes_Å3": {"Mn": 7.9, "Al": 3.5, "Si": 2.8, "O": 14.9}}, "ground_state": {"method": "r²SCAN+U", "program": "our DFT code", "energy_above_hull_meV_per_atom": 0, "magnetic_order": "antiferromagnetic"}, "notes_on_the_results": {"notes": ["The basins leave out 4% of the cell, where the density is under 0.001 electrons per bohr³."]}, "run_times": {"this_property": ["Our DFT code, r²SCAN+U single point with Bader charges (32 atoms, 120 k-points, spin-polarised): 66 s on 16 vCPUs (AMD EPYC)."]}}